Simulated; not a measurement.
{"formula": "CsFe2GeI8", "space_group": "P1", "property": "Bader charges", "method": {"name": "r²SCAN+U+rVV10 (U = 2.5 eV on Fe), with Bader's analysis of the density", "program": "our DFT code", "known_error": "In our tests on over 100 crystals, our DFT code's and VASP's mean charges of an element differed by 0.01 e in the median, and by about 0.3 e at most, in perchlorates, where our DFT code's match a calculation with all the electrons."}, "notes": ["Sites are numbered by element in the order of the structure's list, and are given only where an element's atoms differ by 0.05 e or more.", "A Bader charge is not an oxidation state: in a salt it's usually smaller, and in an alloy it also counts how the atoms share the space.", "Our own script averages the atoms' charges, and gives any maximum of the density on a bond between two like atoms of a non-metal or metalloid to those atoms.", "The values leave out spin–orbit coupling.", "The remaining notes are on the crystal's structure and ground state.", "In our tests on five chlorides and bromides, the gap in r²SCAN with a U was up to 1.5 eV too narrow.", "r²SCAN+U+rVV10 can choose the wrong magnetic order, or give one to a crystal that really has none.", "With a U, an order of the d orbitals can distort a crystal far more than it really does."], "values": {"mean_charges_e": {"Cs": 0.85, "Fe": 1.09, "Ge": 0.77, "I": -0.47}, "charges_of_unlike_sites_e": {"Fe1": 1.14, "Fe2": 1.03, "I1": -0.48, "I2": -0.39, "I3": -0.44, "I4": -0.49, "I5": -0.61, "I6": -0.5, "I7": -0.44, "I8": -0.44}, "mean_basin_volumes_Å3": {"Cs": 41.6, "Fe": 15.3, "Ge": 19.6, "I": 49.4}}, "structure": {"cell": {"a": 7.172, "b": 7.21, "c": 10.664, "alpha": 81.57, "beta": 81.52, "gamma": 69.3}, "sites": [["Cs", "1a", 0, 0, 0], ["Fe", "1a", 0.3899, 0.4259, 0.2878], ["Fe", "1a", 0.5999, 0.6421, 0.7105], ["Ge", "1a", 0.9824, 0.0122, 0.5167], ["I", "1a", 0.1984, 0.7257, 0.7045], ["I", "1a", 0.2482, 0.2806, 0.4956], ["I", "1a", 0.2839, 0.8078, 0.2944], ["I", "1a", 0.2992, 0.3548, 0.0816], ["I", "1a", 0.6358, 0.7311, 0.9305], ["I", "1a", 0.7055, 0.2424, 0.7105], ["I", "1a", 0.7439, 0.7833, 0.4884], ["I", "1a", 0.774, 0.3146, 0.2856]], "relaxed_in": "r²SCAN+U+rVV10 (U = 2.5 eV on Fe)", "starting_structure": "a calculated one from the Alexandria database"}, "ground_state": {"method": "r²SCAN+U+rVV10", "program": "our DFT code", "energy_above_hull_meV_per_atom": 101, "magnetic_order": "antiferromagnetic"}, "notes_on_the_results": {"notes": ["The basins leave out 4% of the cell, where the density is under 0.001 electrons per bohr³.", "The remaining notes are on the crystal's structure and ground state.", "The crystal's relaxation began in space group C2/m with 12 atoms in the primitive cell, and didn't keep that symmetry."]}, "run_times": {"this_property": ["Our DFT code, r²SCAN+U+rVV10 single point with Bader charges (24 atoms, 48 k-points, spin-polarised): 2.8 min on 16 vCPUs (AMD EPYC)."]}}